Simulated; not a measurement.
{"material": "amorphous Ag₁₇Se₈₃", "nominal_atomic_percent": {"Ag": 17.0, "Se": 83.0}, "how_its_cells_were_made": "The learned potential PET-MAD-S 1.6 cooled 6 melts of about 100 atoms (starting temperature 700 to 800 K) at 5.3 to 6.2 K/ps, under 1 GPa and with its pressure corrected to DFT's, to 45% of their starting temperature, and then to 300 K in a few ps. VASP, in r²SCAN+rVV10 without spin, then relaxed each glass's atoms and volume at 0 K. The melts were cooled under a load, which was chosen to bring six trial glasses near their measured densities. So fast a quench leaves more disorder than a real glass has, and the composition may really crystallise or unmix.", "cell": "Number 6 of 6. One cell's values scatter about the glass's.", "atoms_in_the_cell": {"Ag": 16, "Se": 81}, "structure": {"method": "A learned potential's quench, last relaxed in r²SCAN+rVV10 by our DFT code.", "cubic_cell_side_angstrom": 13.713, "positions_angstrom": {"Ag": [[9.0, 12.96, 0.6], [1.06, 1.98, 4.12], [7.42, 0.25, 2.9], [9.64, 4.81, 1.7], [9.03, 12.07, 8.98], [3.64, 5.17, 13.37], [1.68, 4.64, 1.99], [8.27, 4.93, 6.98], [3.53, 6.79, 10.94], [0.81, 2.17, 8.28], [2.05, 10.61, 0.77], [9.23, 0.33, 6.9], [4.93, 10.48, 4.6], [2.32, 3.19, 10.5], [6.99, 8.27, 6.69], [12.15, 0.71, 3.49]], "Se": [[1.09, 8.9, 8.77], [0.73, 13.07, 3.49], [11.27, 3.23, 5.39], [2.71, 5.28, 9.08], [6.42, 5.92, 8.9], [3.65, 10.7, 7.4], [11.16, 0.69, 0.98], [7.46, 10.82, 5.26], [4.75, 4.41, 8.16], [0.44, 6.7, 13.2], [2.6, 2.28, 0.44], [5.73, 1.08, 4.71], [1.74, 3.44, 6.19], [11.04, 7.47, 6.48], [0.84, 9.88, 4.46], [7.71, 8.21, 2.14], [11.27, 9.75, 5.85], [11.8, 4.58, 3.5], [4.02, 13.09, 4.48], [8.56, 2.38, 1.52], [10.91, 3.05, 12.1], [6.36, 12.91, 0.66], [6.95, 13.55, 10.62], [11.43, 10.75, 8.03], [9.79, 9.16, 12.15], [7.36, 2.37, 13.25], [7.25, 12.33, 7.0], [10.17, 5.01, 8.93], [10.82, 12.64, 10.79], [8.72, 0.77, 11.9], [8.58, 8.67, 8.64], [13.35, 5.8, 10.32], [10.71, 12.79, 4.99], [4.46, 9.69, 0.24], [13.61, 7.86, 3.64], [13.51, 11.83, 8.04], [9.13, 11.98, 3.49], [13.35, 3.07, 12.18], [4.07, 2.84, 12.45], [12.92, 0.19, 7.0], [2.36, 9.25, 10.8], [4.31, 4.32, 3.27], [10.48, 5.15, 12.99], [5.87, 10.83, 1.63], [3.47, 7.58, 6.46], [8.95, 7.02, 5.53], [5.19, 7.83, 4.85], [1.46, 6.26, 4.25], [13.01, 13.29, 0.06], [11.02, 7.1, 1.25], [7.72, 5.78, 3.25], [12.46, 4.4, 8.61], [2.78, 9.92, 3.17], [9.32, 3.0, 9.87], [0.33, 5.34, 6.18], [7.57, 3.59, 4.82], [9.93, 8.66, 2.6], [10.65, 11.27, 12.74], [5.6, 6.8, 12.46], [13.26, 3.18, 2.27], [7.49, 9.43, 12.12], [13.0, 8.67, 13.36], [2.61, 13.35, 0.1], [0.8, 10.37, 12.13], [0.44, 1.39, 10.76], [2.33, 6.96, 0.89], [2.59, 13.12, 10.01], [7.61, 2.32, 8.02], [6.96, 5.39, 11.16], [9.35, 2.05, 4.54], [11.22, 1.15, 8.34], [12.84, 7.99, 9.56], [4.0, 13.16, 12.05], [13.49, 11.7, 1.75], [4.7, 8.65, 8.21], [5.95, 1.75, 9.61], [7.22, 10.12, 9.84], [4.38, 12.62, 8.52], [2.38, 0.34, 5.83], [4.35, 2.05, 2.75], [5.79, 5.35, 1.78]]}}, "density": {"method": "The volume that VASP's r²SCAN+rVV10 gave after the learned potential's quench.", "known_error": "It was about 4% under the measured density in 32 chalcogenide glasses and films.", "g_per_cm3": 5.23}, "thermal_conductivity": {"method": "Calculated by the harmonic theory of Allen and Feldman, in r²SCAN+rVV10 without spin, by our plane-wave PAW DFT code. That relaxed the cell's atoms again at its volume, to 0.003 eV/Å, and found its force constants by perturbation theory, at 420 eV and Γ. They were interpolated to 4×4×4 wavevectors. The long-ranged forces of the Born charges are left out in this cell, where the filled and empty levels at that k-point, which may be a defect's, lie within 0.5 eV, and the levels there are smeared by 0.05 eV. A mode's diffusivity sums its couplings to the others by the heat flux, and we gave that sum's delta function a Gaussian's standard deviation of 0.34 meV, which is four spacings of the lower half of the modes. The modes have Bose–Einstein statistics, and the structure is frozen at every temperature. Anharmonicity, the long free paths of sound waves, any electrons' heat and a film's interfaces are left out.", "known_error": "It usually reads low, and it failed its check on changes. For about 35 chalcogenide glasses and films at room temperature, it gave a median of about 0.75 of the measured value, and 0.6 to 1.15 for eight in ten. Most bulk selenides read about 0.7, as did Ge₂Sb₂Te₅, the best-measured film, while one laboratory's films and two Te-rich glasses mostly read high. It followed the changes among bulk Ge–Ga–Se glasses, but among like tellurides it did worse than assuming none. Other temperatures are unchecked, and many such glasses soften or crystallise below 600 K.", "at_300_k_w_per_m_k": 0.168, "along_x_y_and_z_at_300_k_w_per_m_k": [0.174, 0.172, 0.158], "by_temperature_w_per_m_k": {"100 K": 0.156, "150 K": 0.163, "200 K": 0.166, "250 K": 0.167, "300 K": 0.168, "400 K": 0.169, "500 K": 0.169, "600 K": 0.17}}, "run_times": ["r²SCAN+rVV10 relaxation, perturbation theory and Allen–Feldman sums in our DFT code (97 atoms): 3,411 s on 16 vCPUs (AMD EPYC)."]}